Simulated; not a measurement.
{"formula": "BaLaAg3", "space_group": "Cmcm", "property": "orbital make-up of the electronic states", "method": {"name": "r²SCAN, with Löwdin's projections of the states", "program": "our DFT code", "known_error": "In our tests on 61 crystals, our DFT code and VASP agreed within 0.05 eV on a centre and 1 point on a share nine times in ten, but another choice of orbitals often changes a share by 10 to 60% of itself, and typically moves a centre by 0.1 eV, or by 0.3 for an early metal's d and 0.7 for a metal's p."}, "notes": ["Our DFT code projects the states on free atoms' orbitals, made orthogonal by Löwdin's method, and our own script averages over energy, so counts and shares are approximate.", "A shell's centre is the mean energy of the middle 80% of its filled states, over all its element's atoms, and its marks are the means around their 10% and 90% points. Its count includes its share of the bonds, so a formally empty shell has one too.", "Energies are from the Fermi level, and states are counted down to −12 eV, or −17 for Ba 5p and La 5d. A shell may have gaps between its marks, so its centre is a mean and needn't be a level. Weight in a distant band can pull a mark far out, and the centre too.", "Densities of states are of both spins, and are converged to about 5%, except beside narrow peaks and in dips. Those at the Fermi level are averaged over about 0.1 eV, so beside a steep edge they take in its tail.", "The rest of the states lies in shells that aren't named, such as most elements' outer s, or in no orbital, as between the atoms. Most metals' empty p shells aren't projected on, so their neighbours' counts and shares take in part of that weight.", "The empty d shell of Ba is projected on for the shares, and not for the counts.", "The d shells of Ba and La are wide enough to take in part of the neighbours' states, so their weight in the filled states and at the Fermi level can be too high.", "The f shell of La is empty in the free atom, so its count is mixed in from other states, and its weight in the filled states and at the Fermi level depends much on the projection.", "These states are calculated without spin–orbit coupling, which would split Ba 5p."], "caution": "The crystal's structure or ground state is in some doubt; see the notes after the results.", "values": {"filled_shells": {"Ba 5p": {"electrons_per_atom": 6.0, "centre_eV": -14.09, "lower_mark_eV": -14.3, "upper_mark_eV": -14.0}, "La 5d": {"electrons_per_atom": 2.2, "centre_eV": -1.5, "lower_mark_eV": -4.7, "upper_mark_eV": -0.2}, "La 4f": {"electrons_per_atom": 0.1, "centre_eV": -1.58, "lower_mark_eV": -5.2, "upper_mark_eV": -0.1}, "Ag 4d": {"electrons_per_atom": 9.8, "centre_eV": -5.01, "lower_mark_eV": -5.6, "upper_mark_eV": -4.3}}, "states_at_the_fermi_level_per_eV_per_atom": 0.62, "mean_states_per_eV_per_atom_in_ranges_from_the_fermi_level": {"−1.5 to 0 eV": 0.44, "−0.3 to 0 eV": 0.64, "0 to 0.3 eV": 0.74, "0 to 1.5 eV": 1.07}, "shares_at_the_fermi_level_percent": {"La 5d": 44, "Ba 5d": 19, "La 4f": 4, "Ag 4d": 3, "the rest": 30}, "states_at_the_fermi_level_per_eV_per_atom_of_its_element": {"Ba 5d": 0.6, "La 5d": 1.36, "La 4f": 0.12, "Ag 4d": 0.03}}, "structure": {"cell": {"a": 4.202, "b": 29.188, "c": 4.771}, "sites": [["Ba", "4c", 0, 0.0735, 0.25], ["La", "4c", 0, 0.7928, 0.25], ["Ag", "4c", 0, 0.3776, 0.25], ["Ag", "4c", 0, 0.4748, 0.25], ["Ag", "4c", 0, 0.6777, 0.25]], "relaxed_in": "r²SCAN", "starting_structure": "a calculated one from the Alexandria database"}, "ground_state": {"method": "r²SCAN", "program": "our DFT code", "energy_above_hull_meV_per_atom": 29, "magnetic_order": "ferromagnetic", "kind_of_order_is_decided_in_this_method": false}, "notes_on_the_results": {"notes": ["Within 1.5 eV of the Fermi level the density of states, per eV and atom and averaged over about 0.1 eV, is highest (2.30) at the upper end of that range. Within 1.5 eV of the Fermi level it is lowest (0.21) at −1.15 eV.", "The remaining notes are on the crystal's structure and ground state.", "The magnetic order is undecided, since a rougher run with opposed spins, which are slight within the atomic spheres, ended near or below parallel spins and wasn't followed up. DFT often gives a metal weak moments that the real one lacks, so this one's may not be real."]}, "run_times": {"this_property": ["Our DFT code, r²SCAN single point with density of states, 2 runs (10 atoms, 648 k-points, 3,584-point k-mesh for the density of states, spin-polarised): 6.2 to 9.6 min each on 16 vCPUs (Intel Xeon).", "Of these, the runs added for the analysis of the shells (methods run: r²SCAN) used 1.7 vCPU-hours.", "Of these, the runs added for the analysis of the Fermi level (methods run: r²SCAN) used 2.6 vCPU-hours.", "A calculation may also rest on runs that weren't added for it."]}}